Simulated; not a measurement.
{"formula": "Ba2Zn2In", "space_group": "C2/m", "property": "relaxed structure and formation energy", "method": {"name": "r²SCAN", "program": "dft", "known_error": "On alloys and other crystals with few anions or none in our tests, it missed measured formation enthalpies by 0.05 eV per atom and volumes by 1.5% on average. Its competing phases and elements may have used any of our builds. Put on one zero, their energies agreed within 0.13 meV per atom in nine of ten, but about one magnetic run in fifty ended in another state."}, "notes": ["The hull is built from a list of measured and predicted phases of these elements, in the same method. Most of those were relaxed by a learned potential and then loosely by DFT, which in a few left the potential's cell as it was.", "The states at the Fermi level are averaged over about 0.1 eV.", "A label such as Ba1 counts that element's sites, in the structure's order.", "The formation energy is relative to bcc Ba, hcp Zn and tetragonal In."], "structure": {"cell": {"a": 11.738, "b": 5.126, "c": 12.13, "beta": 119.44}, "sites": [["Ba", "4i", 0.0218, 0, 0.3365], ["Ba", "4i", 0.216, 0, 0.1214], ["Zn", "4i", 0.368, 0, 0.4528], ["Zn", "4i", 0.4902, 0, 0.8943], ["In", "4i", 0.2736, 0, 0.6484]], "relaxed_in": "r²SCAN", "before_relaxation": {"source": "a calculated one from the Alexandria database", "space_group": "C2/m", "cell": {"a": 12.031, "b": 5.086, "c": 12.141, "beta": 118.97}, "sites": [["Ba", "4i", 0.0159, 0, 0.3332], ["Ba", "4i", 0.2082, 0, 0.1179], ["Zn", "4i", 0.3688, 0, 0.4495], ["Zn", "4i", 0.4984, 0, 0.8932], ["In", "4i", 0.2719, 0, 0.6428]]}}, "values": {"formation_energy_eV_per_atom": -0.315, "energy_above_hull_meV_per_atom": 60, "cohesive_energy_eV_per_atom": 2.2, "band_gap_eV": 0.0, "states_at_fermi_level_per_eV_per_atom": 0.75, "unenhanced_sommerfeld_coefficient_mJ_per_K2_per_mol_of_atoms": 1.76, "density_g_per_cm3": 5.44, "volume_Å3_per_atom": 31.78, "magnetic_order": "none", "dimensions_of_bonding": 3, "is_polar": false, "nearest_neighbours_Å": {"Zn–Zn": 2.46, "Zn–In": 2.81, "Ba–Zn": 3.39}, "neighbours": {"Ba1": "7 Zn at 3.39 to 3.78 Å, 4 In (2 at 3.46, 1 at 3.47 and 1 at 3.56 Å) and 4 Ba (2 at 4.13, 1 at 4.23 and 1 at 4.24 Å)", "Ba2": "6 Zn at 3.47 to 3.74 Å, 2 In at 3.75 Å and 5 Ba (2 at 4.13, 1 at 4.23 and 2 at 4.26 Å)", "Zn1": "1 Zn at 2.73 Å, 3 In (2 at 2.97 and 1 at 3.07 Å) and 6 Ba at 3.39 to 3.78 Å", "Zn2": "1 Zn at 2.46 Å, 1 In at 2.81 Å (Zn–Zn–In 133°) and 7 Ba at 3.47 to 3.75 Å", "In": "4 Zn (1 at 2.81, 2 at 2.97 and 1 at 3.07 Å) and 6 Ba at 3.46 to 3.75 Å"}, "lowest_mixture_of_other_formulas": [{"formula": "BaZn5", "space_group": "Cmcm", "share_of_atoms": 0.48, "formation_energy_eV_per_atom": -0.26, "structure_is_from": "the Materials Project"}, {"formula": "Ba28In11", "space_group": "Imm2", "share_of_atoms": 0.275, "formation_energy_eV_per_atom": -0.395, "structure_is_by_analogy": true}, {"formula": "BaIn", "space_group": "Cmcm", "share_of_atoms": 0.245, "formation_energy_eV_per_atom": -0.579, "structure_is_from": "the Materials Project"}], "energy_above_that_mixture_meV_per_atom": 60}, "notes_on_the_results": {"notes": ["DFT reaches this structure both by itself and after a learned potential has taken the relaxation's first steps. No distortion of lower symmetry was looked for, except any that an order of spins or orbitals brings, so the crystal may be unstable against one.", "Another structure of this formula, one from Alexandria in space group Immm, lies 18 meV per atom below the crystal. That structure has a formation energy of −0.333 eV per atom and 31.8 Å³ per atom, and is listed with 5 atoms in its primitive cell. On its own mesh of k-points, that structure's gap is zero in r²SCAN.", "No lower state came from starting with parallel spins."]}, "run_times": {"relaxation_and_ground_state": ["The learned potential PET-MAD, first guess at the structure, which DFT may not use (10 atoms): 11 s on 4 vCPUs (AMD EPYC).", "r²SCAN single point, 3 runs (10 atoms): from 15 s (120 k-points, light settings) to 52 s (30 k-points, spin-polarised) on 4 vCPUs (Intel Xeon), summing to 1.8 min.", "r²SCAN single point, 3 runs (10 atoms): from 9 s (300 k-points) to 21 s (120 k-points, spin-polarised, light settings) on 16 vCPUs (Intel Xeon), summing to 45 s.", "r²SCAN relaxation, 2 runs (10 atoms): 14 s (64 k-points, 5 steps) and 17 s (128 k-points, 6 steps) on 16 vCPUs (Intel Xeon).", "r²SCAN single point with band energies (10 atoms, 192 k-points, bands at 236 k-points): 11 s on 16 vCPUs (AMD EPYC).", "Together these used 31 vCPU-minutes."]}}